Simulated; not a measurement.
{"formula": "Sr2CePaP4", "space_group": "P2/m", "property": "relaxed structure and formation energy", "method": {"name": "r²SCAN+rVV10", "program": "dft", "known_error": "On compounds of Pa to Cm in our tests, with or without rVV10, it missed over 50 measured formation enthalpies by 0.07 to 0.08 eV per atom and 147 volumes by 2.2% on average. Its competing phases and elements may have used any of our builds. Put on one zero, their energies agreed within 0.13 meV per atom in nine of ten, but about one magnetic run in fifty ended in another state."}, "notes": ["A learned potential took the relaxation's first steps, and DFT finished it. No distortion of lower symmetry was looked for, except any that an order of spins or orbitals brings, so the crystal may be unstable against one.", "The values with spin–orbit coupling rest on a further run, with no atom moved and the spins started along c. All the others leave it out. With Pa to Cm we haven't tested the coupling's effect on the formation energy against measurement, and it can differ much between functionals and between programs.", "The hull is built from a list of measured and predicted phases of these elements, in the same method. Most of those were relaxed by a learned potential and then loosely by DFT, which in a few left the potential's cell as it was.", "In our tests the cohesive energies of Th to Cm missed by up to 1 eV per atom.", "The states at the Fermi level are averaged over about 0.1 eV.", "A label such as Sr1 counts that element's sites, in the structure's order.", "Our list of phases has no other structure of this formula, so none was compared.", "Few compounds of Pa have been made, so a missing competing phase is likelier than usual.", "r²SCAN leaves the 4f electron of trivalent Ce at the Fermi level, which can make an insulator a metal. A partly filled 4f shell has several states in r²SCAN, and a calculation can end in one that is up to 0.1 eV per atom above the lowest.", "Protactinium has no stable isotope, so this crystal is radioactive.", "DFT can miss strong correlation in the 5f bands of protactinium, so the real states at the Fermi level may be quite different.", "r²SCAN+rVV10 can give a metal moments that are too large, or that the real one lacks, and can choose the wrong order.", "The moment on Ce is the spin alone, without the orbital moment, which opposes the spin and is usually larger."], "caution": "Some of these results are doubtful; see the notes after them.", "values": {"formation_energy_eV_per_atom": -1.507, "energy_above_hull_meV_per_atom": 11, "cohesive_energy_eV_per_atom": 5.17, "band_gap_eV": 0.0, "states_at_fermi_level_per_eV_per_atom": 0.41, "unenhanced_sommerfeld_coefficient_mJ_per_K2_per_mol_of_atoms": 0.96, "density_g_per_cm3": 5.27, "volume_Å3_per_atom": 26.4, "magnetic_order": "ferromagnetic", "kind_of_order_is_decided_in_this_method": false, "net_moment_μB_per_formula_unit": 0.92, "formation_energy_with_spin_orbit_eV_per_atom": -1.516, "band_gap_with_spin_orbit_eV": 0.0, "states_at_fermi_level_with_spin_orbit_per_eV_per_atom": 0.43, "dimensions_of_bonding": 3, "is_polar": false, "nearest_neighbours_Å": {"Pa–P": 2.77, "Ce–P": 2.92, "Sr–P": 3.04}, "neighbours": {"Sr1": "6 P (4 at 3.15 and 2 at 3.19 Å) [SrP₆ octahedron, angles 83 to 97°]", "Sr2": "6 P (2 at 3.04 and 4 at 3.06 Å) [SrP₆ octahedron, angles 82 to 98°]", "Ce": "6 P at 2.92 Å [CeP₆ octahedron, angles 83 to 97°]", "Pa": "6 P (2 at 2.77 and 4 at 2.82 Å) [PaP₆ octahedron, angles 84 to 96°]", "P1": "1 Pa at 2.77 Å, 2 Ce at 2.92 Å and 3 Sr (2 at 3.06 and 1 at 3.19 Å)", "P2": "2 Pa at 2.82 Å, 1 Ce at 2.92 Å and 3 Sr (1 at 3.04 and 2 at 3.15 Å)"}, "lowest_mixture_of_other_formulas": [{"formula": "Sr2PaP3", "space_group": "C2/m", "share_of_atoms": 0.75, "formation_energy_eV_per_atom": -1.445, "structure_is_from": "Alexandria"}, {"formula": "CeP", "space_group": "Fm-3m", "share_of_atoms": 0.25, "formation_energy_eV_per_atom": -1.735, "structure_is_from": "the Materials Project"}], "energy_above_that_mixture_meV_per_atom": 11}, "structure": {"cell": {"a": 7.261, "b": 4.197, "c": 7.336, "beta": 109.16}, "sites": [["Sr", "1a", 0, 0, 0], ["Sr", "1e", 0.5, 0.5, 0], ["Ce", "1f", 0, 0.5, 0.5], ["Pa", "1g", 0.5, 0, 0.5], ["P", "2m", 0.2558, 0, 0.7206], ["P", "2n", 0.2732, 0.5, 0.283]], "relaxed_in": "r²SCAN+rVV10", "before_relaxation": {"source": "a calculated one from the Alexandria database", "space_group": "P2/m", "cell": {"a": 7.254, "b": 4.189, "c": 7.334, "beta": 109.19}, "sites": [["Sr", "1a", 0, 0, 0], ["Sr", "1e", 0.5, 0.5, 0], ["Ce", "1f", 0, 0.5, 0.5], ["Pa", "1g", 0.5, 0, 0.5], ["P", "2m", 0.2506, 0, 0.7176], ["P", "2n", 0.2714, 0.5, 0.2852]]}}, "notes_on_the_results": {"notes": ["Through its 6 P, Sr1 shares edges with 6 Sr, 4 Ce and 2 Pa, and corners with 6 Pa. Through its 6 P, Sr2 shares edges with 6 Sr, 2 Ce and 4 Pa, and corners with 6 Ce. Through its 6 P, Ce shares edges with 6 Sr, 2 Ce and 4 Pa, and corners with 6 Sr. Through its 6 P, Pa shares edges with 6 Sr, 4 Ce and 2 Pa, and corners with 6 Sr.", "The formation energy is relative to fcc Sr (ferromagnetic in r²SCAN+rVV10, unlike the real metal; the moments lower that metal by about 8 meV per Sr atom), fcc Ce, tetragonal Pa and black P (measured enthalpies usually start from red P or else from white P, which lies higher).", "The magnetic order is undecided, since the lowest states are too close to rank with confidence."]}, "run_times": {"relaxation_and_ground_state": ["The learned potential PET-MAD, first guess at the structure, which DFT may not use (8 atoms): 12 s on 4 vCPUs (Intel Xeon).", "r²SCAN+rVV10 single point (8 atoms, 48 k-points, spin-polarised): 17 s on 4 vCPUs (Intel Xeon).", "r²SCAN+rVV10 single point, 17 runs: from 11 s (8 atoms, 240 k-points, spin-polarised, light settings) to 71 s (32 atoms, 60 k-points, spin-polarised, light settings) on 16 vCPUs (Intel Xeon), summing to 8.1 min.", "r²SCAN+rVV10 relaxation (8 atoms, 200 k-points, spin-polarised, 5 steps): 37 s on 16 vCPUs (Intel Xeon).", "r²SCAN+rVV10 single point with band energies, 2 runs (8 atoms, 432 k-points, spin-polarised): 36 s (bands at 31 k-points) and 44 s (bands at 299 k-points) on 16 vCPUs (Intel Xeon).", "r²SCAN+rVV10 single point with density of states (8 atoms, 96 k-points, 768-point k-mesh for the density of states, spin-polarised): 19 s on 16 vCPUs (Intel Xeon).", "r²SCAN+rVV10+SOC single point with density of states (8 atoms, 96 k-points, 768-point k-mesh for the density of states): 61 s on 16 vCPUs (Intel Xeon).", "Together these used 3.1 vCPU-hours."]}}